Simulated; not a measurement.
{"formula": "Sn", "space_group": "Fd-3m", "property": "the optical frequencies, with the atoms that move in each", "method": {"name": "lattice dynamics at Γ, starting from the crystal as relaxed in BEEF-vdW", "program": "VASP 6.6.1", "run_in": "BEEF-vdW", "as_run": ["VASP calculated the vibrations at Γ from displacements in BEEF-vdW, for the relaxed crystal."], "in_general": "The harmonic frequencies at the zone centre of the primitive cell are calculated in the ground state's own method and magnetic order, for a metal or an insulator. They leave out the longitudinal shift, anharmonicity and the rest of the zone, so they can't show that a crystal is stable. Against 15 or more crystals' measurements, r²SCAN's and HSE06's highest frequency was typically 2 or 3% off, more if soft. Our DFT code gives the force constants, or VASP the forces on displaced atoms, from which our own scripts take them. The scripts impose the crystal's symmetry and the acoustic sum rule, and find the modes."}, "notes": ["VASP calculated the vibrations at Γ from displacements in BEEF-vdW, for the relaxed crystal."], "values": {"lowest_optical_vibration_at_Γ_in_cm⁻¹": 168, "highest_vibration_at_Γ_without_the_longitudinal_shift_in_cm⁻¹": 168}, "structure": {"origin_choice": 2, "cell": {"a": 6.718}, "sites": [["Sn", "8a", 0.125, 0.125, 0.125]], "relaxed_in": "BEEF-vdW", "starting_structure": "a measured one from the Crystallography Open Database"}, "notes_on_the_results": {"notes": ["Optical vibrations at Γ in cm⁻¹: 168 (×3).", "The root mean square of all the frequencies at Γ, with the three acoustic ones as zero, is 119 cm⁻¹."]}, "run_times": {"this_calculation": ["VASP, BEEF-vdW forces in one displaced cell for Γ phonons (2 atoms, 14×14×14 k-mesh): 96 s on 16 vCPUs (Intel Xeon)."]}}